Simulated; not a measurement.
{"formula": "Bi2CuMnSe5", "space_group": "Cmc2_1", "property": "electric field gradients and quadrupole couplings", "method": {"name": "r²SCAN+rVV10", "program": "dft", "known_error": "In our tests on 74 crystals, none a known magnet or with a U, 83 quadrupole couplings lay typically 10% from the measured ones, but small ones can be far off, and in four salts with nearly degenerate d orbitals Fe's Mössbauer splittings were mostly 1.6 to 3 times too large."}, "notes": ["The gradients are for atoms at rest. Vzz is the tensor's principal value of largest size. A coupling is the size of eQVzz/h, for the isotope's tabulated quadrupole moment Q (Stone, IAEA, INDC(NDS)-0833, 2021, and for Bi arXiv:2503.19488). A site's number counts its element's sites in the structure's order. The gradients are calculated with harder PAW data than usual, which can change the gradients at elements other than Bi by about a tenth.", "Spin–orbit coupling is left out, which can move the gradients at and beside Bi. In our tests it moved some heavy elements' by next to nothing, and Bi's in Bi₂Se₃ by over half.", "The gradients are those of the magnetic state, whose order, uneven filling of the orbitals or slight distortion can give a site a gradient or an asymmetry that the structure's symmetry forbids. Where it makes a site's atoms differ, the largest is given. An NQR line leaves out the hyperfine field of that order, which would split it.", "The remaining notes are on the crystal's structure and ground state.", "Without a U, r²SCAN+rVV10 can turn an insulating sulfide or selenide with moments into a metal, as r²SCAN did GaV₄S₈ in our tests, though most such metals had no gap in HSE06 either.", "r²SCAN+rVV10 can give a metal moments that are too large, or that the real one lacks, and can choose the wrong order."], "values": {"sites": {"Bi1": {"Vzz_1e21_V_per_m2": -22.5, "asymmetry": 0.59, "Vzz_axis": "at 28° to its shortest bond (to Se)", "isotope": "209Bi", "quadrupole_coupling_size_MHz": 230, "highest_NQR_line_MHz": 37.2}, "Bi2": {"Vzz_1e21_V_per_m2": -16.6, "asymmetry": 0.64, "Vzz_axis": "at 43° to its shortest bond (to Se)", "isotope": "209Bi", "quadrupole_coupling_size_MHz": 170, "highest_NQR_line_MHz": 27.3}, "Cu": {"Vzz_1e21_V_per_m2": 0.86, "asymmetry": 0.73, "isotope": "63Cu", "quadrupole_coupling_size_MHz": 4.58, "highest_NQR_line_MHz": 2.49}, "Mn": {"Vzz_1e21_V_per_m2": 0.94, "asymmetry": 0.11, "isotope": "55Mn", "quadrupole_coupling_size_MHz": 7.52, "highest_NQR_line_MHz": 2.25}, "Se1": {"Vzz_1e21_V_per_m2": 14.6, "asymmetry": 0.54}, "Se2": {"Vzz_1e21_V_per_m2": 10.4, "asymmetry": 0.24}, "Se3": {"Vzz_1e21_V_per_m2": -9.42, "asymmetry": 0.28}, "Se4": {"Vzz_1e21_V_per_m2": -18.3, "asymmetry": 0.11}, "Se5": {"Vzz_1e21_V_per_m2": -19.9, "asymmetry": 0.13}}}, "structure": {"cell": {"a": 3.949, "b": 17.883, "c": 12.125}, "sites": [["Bi", "4a", 0, 0.1004, 0], ["Bi", "4a", 0, 0.1354, 0.3954], ["Cu", "4a", 0, 0.4179, 0.1873], ["Mn", "4a", 0, 0.1996, 0.7298], ["Se", "4a", 0, 0.0496, 0.7842], ["Se", "4a", 0, 0.2907, 0.3791], ["Se", "4a", 0, 0.3006, 0.0883], ["Se", "4a", 0, 0.3486, 0.7344], ["Se", "4a", 0, 0.4913, 0.0206]], "relaxed_in": "r²SCAN+rVV10", "starting_structure": "a calculated one from the Alexandria database"}, "ground_state": {"method": "r²SCAN+rVV10", "program": "dft", "energy_above_hull_meV_per_atom": 65, "magnetic_order": "ferromagnetic"}, "notes_on_the_results": {"notes": ["By Löwdin's projections, Bi1's p orbital along the axis of Vzz holds 0.84 electrons, and the two across it 0.76 each on average; Bi2's p orbital along the axis of Vzz holds 0.82 electrons, and the two across it 0.76 each on average. These counts move charge from anions to cations, so they compare only between sites with like neighbours, and to about 0.03 electron. In our tests an imbalance of under 0.2 electron followed the gradient poorly.", "At Cu, Mn, Se1, Se2, Se3, Se4 and Se5, a coarser mesh of k-points may change the gradient by up to a quarter, or by 0.04 × 10²¹ V/m² where it is small."]}, "run_times": {"this_property": ["r²SCAN+rVV10 single point with electric field gradients, 2 runs (18 atoms, spin-polarised, 800 eV cutoff): 9.1 min (240 k-points) and 25 min (540 k-points) on 16 vCPUs (AMD EPYC).", "r²SCAN+rVV10 single point (18 atoms, 240 k-points, spin-polarised): 3.8 min on 16 vCPUs (AMD EPYC).", "Together these used 10 vCPU-hours."]}}